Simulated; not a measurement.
{"series": "on bare GaAs(110): MCl₄ dissociates at its bond to Cl", "what_changes": "the central atom M", "about": "These values are gathered from the members' own records, and the series may have further members that aren't given here. A pair of members is compared in the methods that have both. The methods disagree on it if two put it in opposite orders, each by more than any stated margin, and it's otherwise too close to tell if one is within that margin. Signs are counted likewise. A percentage is null where the mean size is within the margin. Agreement between methods doesn't show that they're right.", "quantities": [{"quantity": "the barrier from the lowest earlier minimum on the surface to the saddle, in eV", "methods_and_checks": ["Plane-wave PAW DFT on slabs in the DFT code, with no zero-point terms. A learned potential proposed the structures, r²SCAN+rVV10 converged them, and any other method is a single point on those. This sort of step missed our check against measurements. Against 2 measured activation energies of water's and methanol's sticking on Si(001), with zero-point terms added, r²SCAN+rVV10 was off by 0.45 eV on average (123% of their mean size), and too low in each. On the same structures the error was 0.27 eV (74%) in HSE06-D3(BJ), 0.33 eV (92%) in rev-vdW-DF2, 0.15 eV (40%) in RPBE. An apparent activation energy of sticking is only a rough measure of the saddle's energy from the gas. No precursor was checked. RPBE has no dispersion term, so can put a state that dispersion binds, as it does a large adsorbed molecule, far too high. The methods' agreement is therefore also counted without it."], "members": [{"member": "Hf", "r²SCAN+rVV10": 0.47, "HSE06-D3(BJ)": 0.45, "rev-vdW-DF2": 0.42, "RPBE": 0.34, "ωB97M-V": 0.47}, {"member": "Ti", "r²SCAN+rVV10": 0.18, "HSE06-D3(BJ)": 0.13, "rev-vdW-DF2": 0.2, "RPBE": 0.07}], "agreement": {"margin": 0.03, "all methods but RPBE": {"on_each_member's_sign": {"agree": 2, "disagree": 0}, "on_each_pair's_order": {"agree": 1, "disagree": 0}}, "all methods": {"on_each_member's_sign": {"agree": 2, "disagree": 0}, "on_each_pair's_order": {"agree": 1, "disagree": 0}}, "HSE06-D3(BJ) against r²SCAN+rVV10": {"on_each_member's_sign": {"agree": 2, "disagree": 0}, "on_each_pair's_order": {"agree": 1, "disagree": 0}, "mean_difference": -0.035, "mean_absolute_difference_as_percent_of_the_mean_size": 10.8, "mean_absolute_difference_in_changes_between_members_as_percent_of_their_mean_size": 10.3}, "rev-vdW-DF2 against r²SCAN+rVV10": {"on_each_member's_sign": {"agree": 2, "disagree": 0}, "on_each_pair's_order": {"agree": 1, "disagree": 0}, "mean_difference": -0.015, "mean_absolute_difference_as_percent_of_the_mean_size": 10.8, "mean_absolute_difference_in_changes_between_members_as_percent_of_their_mean_size": 24.1}, "RPBE against r²SCAN+rVV10": {"on_each_member's_sign": {"agree": 2, "disagree": 0}, "on_each_pair's_order": {"agree": 1, "disagree": 0}, "mean_difference": -0.12, "mean_absolute_difference_as_percent_of_the_mean_size": 36.9, "mean_absolute_difference_in_changes_between_members_as_percent_of_their_mean_size": 6.9}}}, {"quantity": "the largest rise on the whole way from the reactants to the products, any desorption included, in eV", "methods_and_checks": ["Plane-wave PAW DFT on slabs in the DFT code, with no zero-point terms. A learned potential proposed the structures, r²SCAN+rVV10 converged them, and any other method is a single point on those. This sort of step missed our check against measurements. Against 2 measured activation energies of water's and methanol's sticking on Si(001), with zero-point terms added, r²SCAN+rVV10 was off by 0.45 eV on average (123% of their mean size), and too low in each. On the same structures the error was 0.27 eV (74%) in HSE06-D3(BJ), 0.33 eV (92%) in rev-vdW-DF2, 0.15 eV (40%) in RPBE. An apparent activation energy of sticking is only a rough measure of the saddle's energy from the gas. No precursor was checked. RPBE has no dispersion term, so can put a state that dispersion binds, as it does a large adsorbed molecule, far too high. The methods' agreement is therefore also counted without it."], "members": [{"member": "Hf", "r²SCAN+rVV10": 0.47, "HSE06-D3(BJ)": 0.45, "rev-vdW-DF2": 0.42, "RPBE": 0.63, "ωB97M-V": 0.47}, {"member": "Ti", "r²SCAN+rVV10": 0.18, "HSE06-D3(BJ)": 0.13, "rev-vdW-DF2": 0.2, "RPBE": 0.49}], "agreement": {"margin": 0.03, "all methods but RPBE": {"on_each_member's_sign": {"agree": 2, "disagree": 0}, "on_each_pair's_order": {"agree": 1, "disagree": 0}}, "all methods": {"on_each_member's_sign": {"agree": 2, "disagree": 0}, "on_each_pair's_order": {"agree": 1, "disagree": 0}}, "HSE06-D3(BJ) against r²SCAN+rVV10": {"on_each_member's_sign": {"agree": 2, "disagree": 0}, "on_each_pair's_order": {"agree": 1, "disagree": 0}, "mean_difference": -0.035, "mean_absolute_difference_as_percent_of_the_mean_size": 10.8, "mean_absolute_difference_in_changes_between_members_as_percent_of_their_mean_size": 10.3}, "rev-vdW-DF2 against r²SCAN+rVV10": {"on_each_member's_sign": {"agree": 2, "disagree": 0}, "on_each_pair's_order": {"agree": 1, "disagree": 0}, "mean_difference": -0.015, "mean_absolute_difference_as_percent_of_the_mean_size": 10.8, "mean_absolute_difference_in_changes_between_members_as_percent_of_their_mean_size": 24.1}, "RPBE against r²SCAN+rVV10": {"on_each_member's_sign": {"agree": 2, "disagree": 0}, "on_each_pair's_order": {"agree": 1, "disagree": 0}, "mean_difference": 0.235, "mean_absolute_difference_as_percent_of_the_mean_size": 72.3, "mean_absolute_difference_in_changes_between_members_as_percent_of_their_mean_size": 51.7}}}, {"quantity": "the saddle's energy from the gas, in eV", "methods_and_checks": ["Plane-wave PAW DFT on slabs in the DFT code, with no zero-point terms. A learned potential proposed the structures, r²SCAN+rVV10 converged them, and any other method is a single point on those. This sort of step missed our check against measurements. Against 2 measured activation energies of water's and methanol's sticking on Si(001), with zero-point terms added, r²SCAN+rVV10 was off by 0.45 eV on average (123% of their mean size), and too low in each. On the same structures the error was 0.27 eV (74%) in HSE06-D3(BJ), 0.33 eV (92%) in rev-vdW-DF2, 0.15 eV (40%) in RPBE. An apparent activation energy of sticking is only a rough measure of the saddle's energy from the gas. No precursor was checked. RPBE has no dispersion term, so can put a state that dispersion binds, as it does a large adsorbed molecule, far too high. The methods' agreement is therefore also counted without it."], "members": [{"member": "Hf", "r²SCAN+rVV10": -0.7, "HSE06-D3(BJ)": -1.07, "rev-vdW-DF2": -0.46, "RPBE": 0.54, "ωB97M-V": -0.81}, {"member": "Ti", "r²SCAN+rVV10": -0.76, "HSE06-D3(BJ)": -1.12, "rev-vdW-DF2": -0.53, "RPBE": 0.49}], "agreement": {"margin": 0.03, "all methods but RPBE": {"on_each_member's_sign": {"agree": 2, "disagree": 0}, "on_each_pair's_order": {"agree": 1, "disagree": 0}}, "all methods": {"on_each_member's_sign": {"agree": 0, "disagree": 2}, "on_each_pair's_order": {"agree": 1, "disagree": 0}}, "HSE06-D3(BJ) against r²SCAN+rVV10": {"on_each_member's_sign": {"agree": 2, "disagree": 0}, "on_each_pair's_order": {"agree": 1, "disagree": 0}, "mean_difference": -0.365, "mean_absolute_difference_as_percent_of_the_mean_size": 50.0, "mean_absolute_difference_in_changes_between_members_as_percent_of_their_mean_size": 16.7}, "rev-vdW-DF2 against r²SCAN+rVV10": {"on_each_member's_sign": {"agree": 2, "disagree": 0}, "on_each_pair's_order": {"agree": 1, "disagree": 0}, "mean_difference": 0.235, "mean_absolute_difference_as_percent_of_the_mean_size": 32.2, "mean_absolute_difference_in_changes_between_members_as_percent_of_their_mean_size": 16.7}, "RPBE against r²SCAN+rVV10": {"on_each_member's_sign": {"agree": 0, "disagree": 2}, "on_each_pair's_order": {"agree": 1, "disagree": 0}, "mean_difference": 1.25, "mean_absolute_difference_as_percent_of_the_mean_size": 170.5, "mean_absolute_difference_in_changes_between_members_as_percent_of_their_mean_size": 16.7}}}, {"quantity": "the adsorption energy, in eV", "methods_and_checks": ["Plane-wave PAW DFT on slabs in the DFT code, with no zero-point terms. A learned potential proposed the structures, r²SCAN+rVV10 converged them, and any other method is a single point on those. This sort of step missed our check against measurements. Against 2 measured activation energies of water's and methanol's sticking on Si(001), with zero-point terms added, r²SCAN+rVV10 was off by 0.45 eV on average (123% of their mean size), and too low in each. On the same structures the error was 0.27 eV (74%) in HSE06-D3(BJ), 0.33 eV (92%) in rev-vdW-DF2, 0.15 eV (40%) in RPBE. An apparent activation energy of sticking is only a rough measure of the saddle's energy from the gas. No precursor was checked. RPBE has no dispersion term, so can put a state that dispersion binds, as it does a large adsorbed molecule, far too high. The methods' agreement is therefore also counted without it."], "members": [{"member": "Hf", "r²SCAN+rVV10": -1.18, "HSE06-D3(BJ)": -1.52, "rev-vdW-DF2": -0.88, "RPBE": 0.2, "ωB97M-V": -1.28}, {"member": "Ti", "r²SCAN+rVV10": -0.94, "HSE06-D3(BJ)": -1.25, "rev-vdW-DF2": -0.73, "RPBE": 0.43}], "agreement": {"margin": 0.03, "all methods but RPBE": {"on_each_member's_sign": {"agree": 2, "disagree": 0}, "on_each_pair's_order": {"agree": 1, "disagree": 0}}, "all methods": {"on_each_member's_sign": {"agree": 0, "disagree": 2}, "on_each_pair's_order": {"agree": 1, "disagree": 0}}, "HSE06-D3(BJ) against r²SCAN+rVV10": {"on_each_member's_sign": {"agree": 2, "disagree": 0}, "on_each_pair's_order": {"agree": 1, "disagree": 0}, "mean_difference": -0.325, "mean_absolute_difference_as_percent_of_the_mean_size": 30.7, "mean_absolute_difference_in_changes_between_members_as_percent_of_their_mean_size": 12.5}, "rev-vdW-DF2 against r²SCAN+rVV10": {"on_each_member's_sign": {"agree": 2, "disagree": 0}, "on_each_pair's_order": {"agree": 1, "disagree": 0}, "mean_difference": 0.255, "mean_absolute_difference_as_percent_of_the_mean_size": 24.1, "mean_absolute_difference_in_changes_between_members_as_percent_of_their_mean_size": 37.5}, "RPBE against r²SCAN+rVV10": {"on_each_member's_sign": {"agree": 0, "disagree": 2}, "on_each_pair's_order": {"agree": 1, "disagree": 0}, "mean_difference": 1.38, "mean_absolute_difference_as_percent_of_the_mean_size": 129.7, "mean_absolute_difference_in_changes_between_members_as_percent_of_their_mean_size": 4.2}}}, {"quantity": "the reaction energy, in eV", "methods_and_checks": ["Plane-wave PAW DFT on slabs in the DFT code, with no zero-point terms. A learned potential proposed the structures, r²SCAN+rVV10 converged them, and any other method is a single point on those. This sort of step missed our check against measurements. Against 2 measured activation energies of water's and methanol's sticking on Si(001), with zero-point terms added, r²SCAN+rVV10 was off by 0.45 eV on average (123% of their mean size), and too low in each. On the same structures the error was 0.27 eV (74%) in HSE06-D3(BJ), 0.33 eV (92%) in rev-vdW-DF2, 0.15 eV (40%) in RPBE. An apparent activation energy of sticking is only a rough measure of the saddle's energy from the gas. No precursor was checked. RPBE has no dispersion term, so can put a state that dispersion binds, as it does a large adsorbed molecule, far too high. The methods' agreement is therefore also counted without it."], "members": [{"member": "Hf", "r²SCAN+rVV10": -0.79, "HSE06-D3(BJ)": -1.18, "rev-vdW-DF2": -0.53, "RPBE": 0.63, "ωB97M-V": -0.9}, {"member": "Ti", "r²SCAN+rVV10": -1.05, "HSE06-D3(BJ)": -1.42, "rev-vdW-DF2": -0.81, "RPBE": 0.36}], "agreement": {"margin": 0.03, "all methods but RPBE": {"on_each_member's_sign": {"agree": 2, "disagree": 0}, "on_each_pair's_order": {"agree": 1, "disagree": 0}}, "all methods": {"on_each_member's_sign": {"agree": 0, "disagree": 2}, "on_each_pair's_order": {"agree": 1, "disagree": 0}}, "HSE06-D3(BJ) against r²SCAN+rVV10": {"on_each_member's_sign": {"agree": 2, "disagree": 0}, "on_each_pair's_order": {"agree": 1, "disagree": 0}, "mean_difference": -0.38, "mean_absolute_difference_as_percent_of_the_mean_size": 41.3, "mean_absolute_difference_in_changes_between_members_as_percent_of_their_mean_size": 7.7}, "rev-vdW-DF2 against r²SCAN+rVV10": {"on_each_member's_sign": {"agree": 2, "disagree": 0}, "on_each_pair's_order": {"agree": 1, "disagree": 0}, "mean_difference": 0.25, "mean_absolute_difference_as_percent_of_the_mean_size": 27.2, "mean_absolute_difference_in_changes_between_members_as_percent_of_their_mean_size": 7.7}, "RPBE against r²SCAN+rVV10": {"on_each_member's_sign": {"agree": 0, "disagree": 2}, "on_each_pair's_order": {"agree": 1, "disagree": 0}, "mean_difference": 1.42, "mean_absolute_difference_as_percent_of_the_mean_size": 153.8, "mean_absolute_difference_in_changes_between_members_as_percent_of_their_mean_size": 3.8}}}]}